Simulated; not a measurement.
{"formula": "ZrTiIn2", "space_group": "P4/mmm", "property": "Bader charges", "method": {"name": "r²SCAN, with Bader's analysis of the density", "program": "our DFT code", "known_error": "In our tests on over 100 crystals, our DFT code's and VASP's mean charges of an element differed by 0.01 e in the median, and by about 0.3 e at most, in perchlorates, where our DFT code's match a calculation with all the electrons."}, "notes": ["A Bader charge is not an oxidation state: in a salt it's usually smaller, and in an alloy it also counts how the atoms share the space.", "Our own script averages the atoms' charges, and gives any maximum of the density on a bond between two like atoms of a non-metal or metalloid to those atoms.", "The remaining notes are on the crystal's structure and ground state.", "r²SCAN can give a metal moments that are too large, or that the real one lacks, and can choose the wrong order."], "caution": "Some of these results are doubtful; see the notes after them.", "values": {"mean_charges_e": null}, "structure": {"cell": {"a": 3.059, "c": 8.835}, "sites": [["Zr", "1a", 0, 0, 0], ["Ti", "1b", 0, 0, 0.5], ["In", "2h", 0.5, 0.5, 0.2604]], "relaxed_in": "r²SCAN", "starting_structure": "a calculated one from the Alexandria database"}, "ground_state": {"method": "r²SCAN", "program": "our DFT code", "energy_above_hull_meV_per_atom": 26, "magnetic_order": "ferromagnetic", "kind_of_order_is_decided_in_this_method": false}, "notes_on_the_results": {"notes": ["A run for this analysis departs from the ground state's: a moment differs by 1.03 μB. So one of the two isn't converged, or they are in different states. For that reason its figures, which follow, don't count as the crystal's values.", "Bader charges, in e, as each element's mean: Zr +0.83, Ti +0.86 and In −0.84.", "The atoms' regions have mean volumes, in Å³, of: Zr 18.2, Ti 14.5 and In 25.0.", "The remaining notes are on the crystal's structure and ground state.", "The crystal lies 26 meV per atom above another structure of this formula, one from Alexandria in space group P4/mmm too but with its atoms arranged differently.", "The magnetic order is undecided, since the lowest states are too close to rank with confidence.", "A non-collinear magnetic order, of which none was calculated, is likely to be lower."]}, "run_times": {"this_property": ["Our DFT code, r²SCAN single point with Bader charges, 2 runs (4 atoms, 2,560 k-points, spin-polarised): 3.7 to 3.9 min each on 4 vCPUs (Intel Xeon)."]}}